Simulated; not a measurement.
{"step": "IrCp(CO)* → Ir(CO)* + (Cp)*", "abbreviations": {"Cp": "cyclopentadienyl, C5H5"}, "face": "IrSi(011)", "about": "Part of a network of reactions for the thermal atomic layer deposition of IrSi on itself. The slab was cut from the crystal at rev-vdW-DF2's lattice (a = 5.556, b = 3.295, c = 6.265 Å), and is 7.4 Å thick, with its lowest 50% of atoms held and Si outermost. In rev-vdW-DF2 it had the lowest surface energy, by only 1 to 3%, of 38 endings of 9 low-index faces that aren't polar, each in its smallest cell, at chemical potentials midway between those of the film's equilibria with its two neighbouring solids. In rev-vdW-DF2's tests of this slab with Cl, CO and an adatom, a finer k-mesh than the energies' moved an energy of adsorption by up to 0.03 eV (1.6%), and more held layers by 0.07 eV (4.1%), where the percentages are of those energies' mean size.", "method": "Plane-wave PAW DFT in our DFT code. rev-vdW-DF2 made the structures and vibrations, from starts that learned potentials proposed, and r²SCAN+rVV10, optB88-vdW and RPBE are single points on those structures. optB88-vdW is close kin to rev-vdW-DF2, so their agreement shows little, and RPBE has no dispersion, so it binds large fragments too weakly. A star marks what is adsorbed. Each fragment is alone in its cell on a clean face, where a film that grows is crowded and rough. Energies are electronic, with no zero-point energy unless they say so. The slab is Ir48Si48, with its lowest 48 atoms held, in a cell of 1.57 nm² by 25 Å, with a dipole correction. Its k-mesh is 2×2 shifted for structures and 2×2 shifted for energies, which are extrapolated from a Gaussian smearing of 0.2 eV. Each energy had a search for lower electronic states. rev-vdW-DF2's also tested for a magnet, and the other methods have spin only where it found one. Wavenumbers are with the slab held still, so by the reduced mass the stretch of a bond to one of its atoms is too low, by up to about half where that atom is much the lighter. Reactants and products are each at their lowest found, and apart, from runs that aren't among those timed here. Atoms count as bonded within 1.22 times the sum of their covalent radii plus 0.1 Å, and hollows of different stacking aren't told apart.", "search": "The learned potential PET-MAD began 32 scans, and refined the lowest, which it also tried at 24 other places. Another learned potential climbed from 32 copies of the lowest tops. DFT tried 2 of the lowest paths, and a lower one may exist. Moves between sites and conformers are taken to be faster than the step. One calculator jumped between all these structures, which is the likely cause of any warning on its trajectory's energy.", "known_errors": ["Against 15 barriers of small molecules on Ru, Rh, Ir and NiAl, derived from measurements (three are those of functionals that match molecular beams, one of them RPBE), the mean absolute error was 0.41 eV (46% of the mean size) in rev-vdW-DF2, 0.50 (55%) in r²SCAN+rVV10, 0.35 (39%) in optB88-vdW and 0.16 (18%) in RPBE. On average rev-vdW-DF2 put the 7 from the gas 0.56 eV (77%) too low, the 5 splittings on the surface 0.29 eV (31%) too low and the 3 recombinations 0.28 eV (22%) too high. In rev-vdW-DF2, 29 differences between them of over 0.2 eV (0.87 on average) were 58% off, and 86% had the right sign. So rev-vdW-DF2 missed our pass mark (0.2 eV and 25%, with differences under 50% off and 85% right in sign). RPBE met it. Trends between faces are barely tested. No measured case had a halogen, a precursor or a large ligand, or was on Mo or a silicide.", "In all 26 whole reactions that were checked against tabulated enthalpies (of metal halides, carbonyls and RuO₄), all four methods put the way from the gaseous precursor to the film too far uphill, by a mean 1.6 to 1.9 eV a molecule (47% to 57% of the mean size). Their spread doesn't show this error, and how it's shared among the steps is unknown.", "A random 162 steps were searched again on PET-MAD alone, about three times as hard and from another seed. In rev-vdW-DF2 its top was over 0.1 eV lower (about 14% of a typical barrier) in 24, and that much higher in 11. Only 10 of the lower ones were converged saddles that lead to the products, and those were at most 0.5 eV lower.", "As a test of the program alone, VASP made r²SCAN+rVV10 single points on the same structures for 1099 steps of smaller fragments without spin. Its barriers differed from our DFT code's by a mean 0.004 eV (0.6% of their mean size), and by at most 0.03."], "outcome": "The top is a saddle that was converged on DFT's forces, with a negative curvature along its mode. DFT relaxations from its two sides gave the structures before and after it. Those could stop at 0.05 eV/Å, so either may be a shelf and no true minimum.", "top_above_the_reactants_eV": {"rev-vdW-DF2": 0.36, "r²SCAN+rVV10": 0.23, "optB88-vdW": 0.41, "RPBE": 0.2, "range": "0.21 eV, 70% of their mean size (0.18 eV without RPBE)"}, "reaction_energy_eV": {"rev-vdW-DF2": -0.11, "r²SCAN+rVV10": -0.15, "optB88-vdW": -0.21, "RPBE": -0.45, "range": "0.34 eV, 148% of their mean size (0.10 eV without RPBE)", "signs": "agree"}, "rates": {"about": "By transition-state theory, at kT/h over the highest in free energy of the top and the two sides, with no tunnelling, diffusion or count of equivalent paths. Where two fragments meet, a constant is per site, and is to be multiplied by both coverages. The adsorbate's atoms vibrate harmonically on a rigid slab, with imaginary modes and those under 50 cm⁻¹ raised to that, which understates the entropy of what is loosely bound.", "°C": [200, 300, 400], "forward": {"rev-vdW-DF2_zero_point_change_to_the_top_eV": -0.06, "rev-vdW-DF2_prefactor_over_the_top_at_300_°C_per_s": "6.9e+12", "log10_rate_constant_per_s": {"rev-vdW-DF2": [9.6, 10.2, 10.6], "r²SCAN+rVV10": [11.0, 11.3, 11.6], "optB88-vdW": [9.0, 9.7, 10.2], "RPBE": [11.3, 11.6, 11.8], "range": [2.3, 1.9, 1.6], "range_without_RPBE": [2.0, 1.6, 1.4]}}, "backward": {"rev-vdW-DF2_zero_point_change_to_the_top_eV": -0.02, "rev-vdW-DF2_prefactor_over_the_top_at_300_°C_per_s": "2.0e+12", "log10_rate_constant_per_s": {"rev-vdW-DF2": [7.5, 8.4, 9.0], "r²SCAN+rVV10": [8.5, 9.2, 9.6], "optB88-vdW": [5.9, 7.0, 7.8], "RPBE": [5.6, 6.8, 7.6], "range": [2.9, 2.4, 2.0], "range_without_RPBE": [2.6, 2.2, 1.8]}}}, "in_rev-vdW-DF2": {"apart": {"IrCp(CO)*": "Ir to 4 Ir and 2 Si; C to 1 Ir (×3)", "Ir(CO)*": "Ir to 4 Ir and 2 Si", "(Cp)*": "C to 1 Ir; C to 1 Si (×2)"}, "along_the_path": {"before": {"eV_against_the_top_on_the_structures_mesh": -0.1, "parting_Ir1–C6_Å": 2.22, "bonded": "Ir to 3 Ir and 2 Si; C to 1 Ir; C to 1 Si (×2)"}, "top": {"eV_against_the_top_on_the_structures_mesh": 0.0, "parting_Ir1–C6_Å": 2.47, "bonded": "Ir to 3 Ir and 2 Si; C to 1 Ir; C to 1 Si (×2)"}, "after": {"eV_against_the_top_on_the_structures_mesh": -0.5, "parting_Ir1–C6_Å": 3.59, "bonded": "Ir to 4 Ir and 2 Si; C to 1 Ir; C to 1 Si (×2)"}}, "at_the_top": {"bonds_to_the_slab_Å": {"Ir1–Si(s)": [2.48, 2.67], "Ir1–Ir(s)": [2.77, 2.82, 2.87], "C2–Ir(s)": [2.28], "C4–Si(s)": [1.91], "C10–Si(s)": [1.92]}, "own_bonds_Å": {"C2–C4": 1.53, "Ir1–C6": 2.47, "C4–C6": 1.5, "C6–C8": 1.4, "C2–C10": 1.54, "C8–C10": 1.51, "Ir1–C12": 1.84, "C12–O13": 1.16}, "bader_charge_e": -1.35, "bader_charges_e": {"Ir1": -0.03, "C2": -0.11, "C4": -0.58, "C6": -0.07, "C8": -0.07, "C10": -0.57, "C12": 0.91, "O13": -1.12}, "work_function_eV": {"clean": 4.95, "with_it": 4.62}, "d_band_centre_of_the_bonded_atoms_when_clean_eV": -2.13, "largest_move_of_a_slab_atom_Å": 0.26, "wavenumbers_cm-1": "94i 50 78 96 105 111 151 208 289 340 395 448 493 525 609 626 709 728 755 794 841 876 919 934 947 986 999 1065 1158 1196 1221 1288 1409 1961 2932 2998 3011 3099 3118", "structure_Å": "Ir1 0.00 0.00 1.01; C2 -4.02 0.56 1.56; H3 -5.02 0.79 1.95; C4 -2.91 1.55 1.88; H5 -3.21 2.46 2.42; C6 -1.80 0.77 2.51; H7 -1.15 1.22 3.25; C8 -2.06 -0.60 2.42; H9 -1.54 -1.36 3.00; C10 -3.45 -0.84 1.90; H11 -4.06 -1.38 2.65; C12 1.05 0.72 2.34; O13 1.67 1.20 3.20; Si(s) 0.37 -0.02 -1.64; Ir(s) -1.91 -0.32 -1.04; Ir(s) 0.06 -2.30 -0.71; Ir(s) -0.23 2.23 -0.63; Si(s) 2.04 -1.11 0.13; Ir(s) -4.56 0.61 -0.66; Si(s) -2.50 1.87 0.04; Si(s) -3.73 -1.54 0.14"}}, "run_times": ["a search for a fragment's poses with the learned potential PET-MAD (109 atoms): 1,270 s on 16 vCPUs (Intel Xeon).", "a search for a step's saddles with the learned potential PET-MAD (109 atoms): 3,116 s on 16 vCPUs (Intel Xeon).", "rev-vdW-DF2 search for a saddle and its ends in our DFT code, with the learned potential PET-MAD choosing the steps, 2 runs (109 atoms): 665 to 725 s each on 16 vCPUs (AMD EPYC, Intel Xeon).", "rev-vdW-DF2 relaxation of a slab in our DFT code (96 atoms): 55 s on 16 vCPUs (AMD EPYC).", "rev-vdW-DF2 single point on a slab in our DFT code, with a search for lower electronic states, 3 runs (96 to 109 atoms): 29 to 517 s each on 16 vCPUs (AMD EPYC).", "r²SCAN+rVV10 single point on a slab in our DFT code, with a search for lower electronic states, 2 runs (96 to 109 atoms): 116 to 167 s each on 16 vCPUs (AMD EPYC).", "optB88-vdW single point on a slab in our DFT code, with a search for lower electronic states, 2 runs (96 to 109 atoms): 31 to 189 s each on 16 vCPUs (AMD EPYC, Intel Xeon).", "RPBE single point on a slab in our DFT code, with a search for lower electronic states, 2 runs (96 to 109 atoms): 21 to 32 s each on 16 vCPUs (AMD EPYC).", "searches for saddles and their ends with a learned potential, and not DFT (109 atoms): 23 s on one shared H100.", "rev-vdW-DF2 force constants of an adsorbate by finite differences in our DFT code, 3 runs (109 atoms): 748 to 1,603 s each on 16 vCPUs (AMD EPYC, Intel Xeon)."]}